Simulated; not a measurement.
{"step": "ZrI* → Zr* + I*", "face": "ZrSi₂(021)", "about": "Part of a network of reactions for the thermal atomic layer deposition of ZrSi2 on itself. The slab was cut from the crystal at rev-vdW-DF2's lattice (a = 3.698, b = 14.789, c = 3.674 Å), and is 8.9 Å thick, with its lowest 56% of atoms held and Si outermost. In rev-vdW-DF2 it had the lowest surface energy, by only 2.8%, of 36 endings of 9 low-index faces that aren't polar, each in its smallest cell, at chemical potentials midway between those of the film's equilibria with its two neighbouring solids. In rev-vdW-DF2's tests of this slab with Cl, CO and an adatom, a finer k-mesh than the energies' moved an energy of adsorption by up to 0.02 eV (1.3%), a wider cell (where the site was the same) by 0.03 eV (2.3%), and more held layers by 0.10 eV (7.1%), where the percentages are of those energies' mean size. By rev-vdW-DF2's static energies this ending would take up more Si even at the film's Si-poor limit, so a lone fragment here binds to a face that would probably be partly covered.", "method": "Plane-wave PAW DFT in our DFT code. rev-vdW-DF2 made the structures and vibrations, from starts that learned potentials proposed, and r²SCAN+rVV10, optB88-vdW and RPBE are single points on those structures. optB88-vdW is close kin to rev-vdW-DF2, so their agreement shows little, and RPBE has no dispersion, so it binds large fragments too weakly. A star marks what is adsorbed. Each fragment is alone in its cell on a clean face, where a film that grows is crowded and rough. Energies are electronic, with no zero-point energy unless they say so. The slab is Zr18Si36, with its lowest 30 atoms held, in a cell of 0.92 nm² by 25 Å, with a dipole correction. Its k-mesh is 2×2 shifted for structures and 3×3 for energies, which are extrapolated from a Gaussian smearing of 0.2 eV. Each energy had a search for lower electronic states. rev-vdW-DF2's also tested for a magnet, and the other methods have spin only where it found one. Wavenumbers are with the slab held still, so by the reduced mass the stretch of a bond to one of its atoms is too low, by up to about half where that atom is much the lighter. Reactants and products are each at their lowest found, and apart, from runs that aren't among those timed here. Atoms count as bonded within 1.22 times the sum of their covalent radii plus 0.1 Å, and hollows of different stacking aren't told apart.", "search": "The learned potential PET-MAD began 18 scans and 40 guesses with the bonds half made, and refined the lowest, which it also tried at 24 other places. Another learned potential climbed from 32 copies of the lowest tops. DFT tried 2 of the lowest paths, and a lower one may exist. Moves between sites and conformers are taken to be faster than the step. One calculator jumped between all these structures, which is the likely cause of any warning on its trajectory's energy.", "known_errors": ["Against 15 barriers of small molecules on Ru, Rh, Ir and NiAl, derived from measurements (three are those of functionals that match molecular beams, one of them RPBE), the mean absolute error was 0.41 eV (46% of the mean size) in rev-vdW-DF2, 0.50 (55%) in r²SCAN+rVV10, 0.35 (39%) in optB88-vdW and 0.16 (18%) in RPBE. On average rev-vdW-DF2 put the 7 from the gas 0.56 eV (77%) too low, the 5 splittings on the surface 0.29 eV (31%) too low and the 3 recombinations 0.28 eV (22%) too high. In rev-vdW-DF2, 29 differences between them of over 0.2 eV (0.87 on average) were 58% off, and 86% had the right sign. So rev-vdW-DF2 missed our pass mark (0.2 eV and 25%, with differences under 50% off and 85% right in sign). RPBE met it. Trends between faces are barely tested. No measured case had a halogen, a precursor or a large ligand, or was on Mo or a silicide.", "In all 26 whole reactions that were checked against tabulated enthalpies (of metal halides, carbonyls and RuO₄), all four methods put the way from the gaseous precursor to the film too far uphill, by a mean 1.6 to 1.9 eV a molecule (47% to 57% of the mean size). Their spread doesn't show this error, and how it's shared among the steps is unknown.", "A random 162 steps were searched again on PET-MAD alone, about three times as hard and from another seed. In rev-vdW-DF2 its top was over 0.1 eV lower (about 14% of a typical barrier) in 24, and that much higher in 11. Only 10 of the lower ones were converged saddles that lead to the products, and those were at most 0.5 eV lower.", "As a test of the program alone, VASP made r²SCAN+rVV10 single points on the same structures for 1099 steps of smaller fragments without spin. Its barriers differed from our DFT code's by a mean 0.004 eV (0.6% of their mean size), and by at most 0.03."], "outcome": "The top is a saddle that was converged on DFT's forces, with a negative curvature along its mode. DFT relaxations from its two sides gave the structures before and after it. Those could stop at 0.05 eV/Å, so either may be a shelf and no true minimum. The Zr–I distance is already 3.90 Å in the minimum before this saddle, which is past what counts as a bond. DFT also followed that first stretch, and its top lies 0.27 eV lower in rev-vdW-DF2.", "top_above_the_reactants_eV": {"rev-vdW-DF2": 1.06, "r²SCAN+rVV10": 1.22, "optB88-vdW": 1.14, "RPBE": 1.35, "range": "0.29 eV, 24% of their mean size (0.16 eV without RPBE)"}, "reaction_energy_eV": {"rev-vdW-DF2": 0.43, "r²SCAN+rVV10": 0.44, "optB88-vdW": 0.52, "RPBE": 0.68, "range": "0.25 eV, 48% of their mean size (0.09 eV without RPBE)", "signs": "agree"}, "rates": {"about": "By transition-state theory, at kT/h over the highest in free energy of the top and the two sides, with no tunnelling, diffusion or count of equivalent paths. Where two fragments meet, a constant is per site, and is to be multiplied by both coverages. The adsorbate's atoms vibrate harmonically on a rigid slab, with imaginary modes and those under 50 cm⁻¹ raised to that, which understates the entropy of what is loosely bound.", "°C": [200, 300, 400], "forward": {"rev-vdW-DF2_zero_point_change_to_the_top_eV": -0.01, "rev-vdW-DF2_prefactor_over_the_top_at_300_°C_per_s": "2.0e+12", "log10_rate_constant_per_s": {"rev-vdW-DF2": [1.1, 3.0, 4.4], "r²SCAN+rVV10": [-0.7, 1.6, 3.2], "optB88-vdW": [0.2, 2.3, 3.8], "RPBE": [-2.1, 0.5, 2.2], "range": [3.2, 2.5, 2.2], "range_without_RPBE": [1.8, 1.4, 1.2]}}, "backward": {"rev-vdW-DF2_zero_point_change_to_the_top_eV": -0.01, "rev-vdW-DF2_prefactor_over_the_top_at_300_°C_per_s": "2.7e+12", "log10_rate_constant_per_s": {"rev-vdW-DF2": [5.8, 7.0, 7.8], "r²SCAN+rVV10": [4.2, 5.6, 6.6], "optB88-vdW": [5.8, 7.0, 7.8], "RPBE": [5.3, 6.5, 7.4], "range": [1.6, 1.4, 1.2], "range_without_RPBE": [1.6, 1.4, 1.2]}}}, "in_rev-vdW-DF2": {"apart": {"ZrI*": "Zr to 4 Si and 2 Zr", "Zr*": "Zr to 4 Si and 3 Zr", "I*": "I to 1 Si and 1 Zr"}, "along_the_path": {"before": {"eV_against_the_top_on_the_structures_mesh": -0.28, "parting_Zr1–I2_Å": 3.9, "bonded": "Zr to 4 Si and 3 Zr; I to 1 Si and 2 Zr"}, "top": {"eV_against_the_top_on_the_structures_mesh": 0.0, "parting_Zr1–I2_Å": 4.31, "bonded": "Zr to 4 Si and 3 Zr; I to 1 Si and 2 Zr"}, "after": {"eV_against_the_top_on_the_structures_mesh": -0.55, "parting_Zr1–I2_Å": 5.62, "bonded": "Zr to 4 Si and 3 Zr; I to 1 Si and 1 Zr"}}, "at_the_top": {"bonds_to_the_slab_Å": {"Zr1–Si(s)": [2.59, 2.6, 2.71, 3.02], "Zr1–Zr(s)": [2.99, 3.02, 3.8], "I2–Zr(s)": [3.04, 3.56], "I2–Si(s)": [3.13]}, "bader_charge_e": 0.56, "bader_charges_e": {"Zr1": 1.02, "I2": -0.46}, "work_function_eV": {"clean": 4.95, "with_it": 4.24}, "d_band_centre_of_the_bonded_atoms_when_clean_eV": 1.3, "largest_move_of_a_slab_atom_Å": 0.25, "wavenumbers_cm-1": "51i 46 82 131 167 173", "structure_Å": "Zr1 0.00 0.00 0.64; I2 -2.72 -3.21 1.55; Si(s) 0.44 -0.27 -2.02; Zr(s) 2.73 -1.82 -1.29; Zr(s) -2.27 -0.87 -1.10; Zr(s) -0.07 2.42 -1.17; Si(s) 0.12 -2.37 -0.40; Si(s) 2.24 0.90 -0.33; Si(s) -2.44 1.69 0.09; Zr(s) -4.19 -3.81 -1.04; Si(s) -1.91 -5.38 -0.56"}}, "run_times": ["a search for a fragment's poses with the learned potential PET-MAD (56 atoms): 121 s on 16 vCPUs (AMD EPYC).", "a search for a step's saddles with the learned potential PET-MAD (56 atoms): 193 s on 16 vCPUs (Intel Xeon).", "rev-vdW-DF2 search for a saddle and its ends in our DFT code, with the learned potential PET-MAD choosing the steps, 2 runs (56 atoms): 807 to 1,659 s each on 16 vCPUs (AMD EPYC, Intel Xeon).", "rev-vdW-DF2 relaxation of a slab in our DFT code (54 atoms): 18 s on 16 vCPUs (AMD EPYC).", "rev-vdW-DF2 single point on a slab in our DFT code, with a search for lower electronic states, 3 runs (54 to 56 atoms): 11 to 159 s each on 16 vCPUs (AMD EPYC).", "r²SCAN+rVV10 single point on a slab in our DFT code, with a search for lower electronic states, 2 runs (54 to 56 atoms): 69 to 105 s each on 16 vCPUs (AMD EPYC, Intel Xeon).", "optB88-vdW single point on a slab in our DFT code, with a search for lower electronic states, 2 runs (54 to 56 atoms): 50 to 52 s each on 16 vCPUs (Intel Xeon).", "RPBE single point on a slab in our DFT code, with a search for lower electronic states, 2 runs (54 to 56 atoms): 16 to 23 s each on 16 vCPUs (AMD EPYC).", "searches for saddles and their ends with a learned potential, and not DFT (56 atoms): 18 s on one shared H100.", "rev-vdW-DF2 force constants of an adsorbate by finite differences in our DFT code (56 atoms): 80 s on 16 vCPUs (AMD EPYC)."]}